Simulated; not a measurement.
{"formula": "PbMnBr6", "space_group": "P-31m", "property": "electric field gradients and quadrupole couplings", "method": {"name": "r²SCAN+U+rVV10 (U = 1.7 eV on Mn)", "program": "dft", "known_error": "In our tests on 74 crystals, none a known magnet or with a U, 83 quadrupole couplings lay typically 10% from the measured ones, but small ones can be far off, and in four salts with nearly degenerate d orbitals Fe's Mössbauer splittings were mostly 1.6 to 3 times too large."}, "notes": ["The gradients are for atoms at rest. Vzz is the tensor's principal value of largest size. A coupling is the size of eQVzz/h, for the isotope's tabulated quadrupole moment Q (Stone, IAEA, INDC(NDS)-0833, 2021).", "Spin–orbit coupling is left out, which can move the gradients at and beside Pb. In our tests it moved some heavy elements' by next to nothing, and Bi's in Bi₂Se₃ by over half.", "We haven't compared a gradient at Pb with measurement, so the known error doesn't cover it.", "The gradients are those of the magnetic state, whose order, uneven filling of the orbitals or slight distortion can give a site a gradient or an asymmetry that the structure's symmetry forbids. Where it makes a site's atoms differ, the largest is given. An NQR line leaves out the hyperfine field of that order, which would split it.", "The remaining notes are on the crystal's structure and ground state.", "In our tests on five chlorides and bromides, the gap in r²SCAN with a U was up to 1.5 eV too narrow.", "r²SCAN+U+rVV10 can choose the wrong magnetic order, or give one to a crystal that really has none."], "caution": "The crystal's structure or ground state is in some doubt; see the notes after the results.", "structure": {"cell": {"a": 6.487, "c": 7.28}, "sites": [["Pb", "1a", 0, 0, 0], ["Mn", "1b", 0, 0, 0.5], ["Br", "6k", 0.3153, 0, 0.3038]], "relaxed_in": "r²SCAN+U+rVV10 (U = 1.7 eV on Mn)", "starting_structure": "a calculated one from the Alexandria database"}, "values": {"sites": {"Pb": {"Vzz_1e21_V_per_m2": -14.2, "asymmetry": 0.0}, "Mn": {"Vzz_1e21_V_per_m2": 0.087, "asymmetry": 0.01, "isotope": "55Mn", "quadrupole_coupling_size_MHz": 0.696, "highest_NQR_line_MHz": 0.209}, "Br": {"Vzz_1e21_V_per_m2": 38.0, "asymmetry": 0.55, "Vzz_axis": "towards a neighbouring Mn", "isotope": "79Br", "quadrupole_coupling_size_MHz": 284, "highest_NQR_line_MHz": 149}}}, "ground_state": {"method": "r²SCAN+U+rVV10", "program": "dft", "energy_above_hull_meV_per_atom": 167, "magnetic_order": "ferromagnetic"}, "notes_on_the_results": {"notes": ["By Löwdin's projections, Br's p orbital along the axis of Vzz holds 1.59 electrons, and the two across it 1.87 each on average. These counts move charge from anions to cations, so they compare only between sites with like neighbours, and to about 0.03 electron. In our tests such counts followed large changes of a gradient, but not always those of about 10%.", "The remaining notes are on the crystal's structure and ground state.", "The crystal's relaxation began in space group C2/m with 8 atoms in the primitive cell, and ended within 0.03 Å of the higher symmetry of space group P-31m.", "The electrons with a U may settle in several states, and this is the lowest that a search found in this cell."]}, "run_times": {"this_property": ["r²SCAN+U+rVV10 single point with electric field gradients (8 atoms, 192 k-points, spin-polarised): 34 s on 16 vCPUs (Intel Xeon).", "r²SCAN+U+rVV10 single point (8 atoms, 192 k-points, spin-polarised): 47 s on 16 vCPUs (Intel Xeon).", "Together these used 22 vCPU-minutes."]}}